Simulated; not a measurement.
{"what": "the Pt 4f XPS line, atom by atom", "series": ["the Pt 4f line in this stack, by the atom's bonds and depth, with typical atoms of the commonest and the most unlike bondings", "the Pt 4f line of Pt in each bonding at an interface, from that of the Pt electrode there, by the stack"], "stack": "amorphous Al₂O₃ between Pt(111) electrodes", "model": "The clean cell has 220 atoms and an area of 101 Å², with sides of 10.0 and 10.0 Å. It repeats the electrode and the oxide with no vacuum, so it's a shorted capacitor with two interfaces, whose outer planes of metal are 18.4 Å apart. The electrode is 5 atomic planes of fcc Pt(111). It has r²SCAN's lattice. The oxide has its exact formula, with no further oxygen for the electrode. So thin a glass lies partly in layers along the electrodes. In r²SCAN this glass's bands lie about 0.5 eV lower in its middle than near its faces, which a charged defect feels. The learned potential PET-MAD melted the oxide and cooled it over 19 ps to its bulk's density, with springs that kept the electrode whole and the layers from mixing. r²SCAN took the lowest of 3 such stacks, tried 14 local disturbances on it (none of the last round lowered it by over 0.06 eV), and relaxed its atoms and period. It is one model, and a real interface has many structures. A barrier comes from a straight line through the oxide's inner potentials, extended towards the metal, though in a glass they can bend. ", "method": "XPS binding energies by ΔSCF in VASP 6.6.1, with plane waves to 420 eV and PAW potentials, in the meta-GGA r²SCAN, the meta-GGA LAK and the GGA PBEsol, each self-consistent. A binding energy is the total energy with one core electron taken from one atom, less the ground state's, with the atoms held. The valence electrons relax about the hole. The hole is spherical and has no spin, and the other core electrons are frozen, so there are no multiplets, spin–orbit splittings, satellites or widths. The structures were relaxed beforehand in our DFT code's r²SCAN. The runs have the one k-point (¼, ¼, 0), 0.2 eV of Gaussian smearing and no spin. The electron goes to the Fermi level, so the cell stays neutral. The hole's periodic images are removed by this study's own model of a Gaussian charge between grounded plates, with the oxide's calculated optical permittivity. The metal's electrons screen the hole, partly on its own atom, whose gain is counted in the bands within about 1 eV of the Fermi level. Holes are made only in the metal and within about 5.5 Å of it, since in so small a cell a further one and its images can pull the oxide's conduction band down to the Fermi level. The PAW files are Al_GW, O and Pt_sv_GW. Where mixing didn't settle, a run went on by direct minimisation, and any error from FEXCP is that first try's.", "known_errors": "Against measurements, this study's HSE06 values (r²SCAN's at metals) were off on average by 0.32 eV (28.4%) in 55 shifts of atoms at interfaces or defects (with the right sign in 50 of the 51 of 0.3 eV or more), 0.33 eV (12.1%) in 16 shifts between layers (with the right sign in 16 of the 16 of 0.3 eV or more) and 0.42 eV (42% of a typical shift of 1 eV) in 38 lines counted from another element's or from a metal's Fermi level. Our marks are 25% with nine right signs in ten for each of the first two groups, and 0.5 eV for the third. By those, the first misses. Without GeO₂'s values, whose miss led us to change Ge's PAW file, the first group was 0.29 eV (26.6%) off, and the first misses. 49 more measured values have no calculated one. A measured peak's assignment to a bonding is itself often inferred, and some were measured on another shell, as Ga's and Ge's 3d. As a test of the frozen core, HSE06's shifts between gas molecules were set against all-electron ΔSCF in PySCF: Pt 4f was, in one shift, 0.19 eV (4%) too large. The oxide's binding energies include this model's interface dipole, and are probably too high: against 18 measurements, such stacks' barriers for electrons in our DFT code's HSE06 were 0.8 eV off on average (25%) with oxidised interfaces and 1.3 eV (42%) with stoichiometric ones, mostly too low. In r²SCAN, in two stacks on Ru, a 4 × 4 mesh of k-points lowered the metal's line by 0.12 to 0.13 eV, which can be most of a metal atom's shift, and six of the oxide's by up to 0.06 eV (6% of a shift of 1 eV). In four stacks, twice the area moved eight of the oxide's lines by −0.07 to +0.12 eV. It raised most those whose hole draws part of an electron into the oxide, as happens where the barrier is low. ", "conventions": "A shift is positive where the binding energy is higher, and counts from a layer's mean line in the clean stack: Pt 4f from that of the electrode. A mean line is that of the layer's regular inner atoms, with their mean initial state and the mean screening of up to three of them. In the oxide they are those 3 to 5.5 Å from the metal, which screens them more than it would a thick film, and so unevenly that this zero is uncertain by a few tenths of an eV. A shift's initial-state part is that of the core's Kohn–Sham level in the ground state, and its final-state part is the rest, which comes from how the hole is screened. Each binding energy is calculated as a difference from the same line in a gas. A shift uses no measured value. Bader charges are our DFT code's, in r²SCAN, without the hole. Atoms keep their numbers in the clean stack. A depth counts from the plane that divides two layers, which an interface's own atoms can lie on either side of.", "mean_lines": [{"line": "Pt 4f", "layer": "electrode", "inner_atoms": 15, "of_which_a_hole_counts_in_the_mean": 1, "shift_eV": "the zero", "standard_deviation_of_their_initial_state_shifts_in_PBEsol_eV": 0.05}], "atoms_with_a_hole": [{"atom": "Pt72", "place": "in the electrode's outer plane at interface 1", "bonds_angstrom": {"Pt55": 2.699, "Pt68": 2.756, "Pt59": 2.77, "Pt73": 2.79, "Pt71": 2.793, "Pt61": 2.797, "Pt75": 2.883, "Pt58": 2.892, "Pt69": 2.923}, "bader_charge": 0.0, "Pt 4f shift, eV": {"r²SCAN": -0.44, "LAK": -0.41, "PBEsol": -0.46}, "parts_of_PBEsol's_shift_eV": {"initial_state": -0.5, "final_state": 0.04}}, {"atom": "Pt68", "place": "in the electrode's outer plane at interface 1", "bonds_angstrom": {"O134": 2.082, "Pt55": 2.716, "Pt72": 2.756, "Pt65": 2.779, "Pt69": 2.792, "Pt64": 2.824, "Pt67": 2.882, "Pt71": 2.886, "Pt51": 2.918, "Pt54": 2.981}, "bader_charge": 0.22, "Pt 4f shift, eV": {"r²SCAN": 0.15, "LAK": 0.19, "PBEsol": 0.08}, "parts_of_PBEsol's_shift_eV": {"initial_state": -0.04, "final_state": 0.12}}, {"atom": "Pt12", "place": "in the electrode's outer plane at interface 2", "bonds_angstrom": {"Al194": 2.452, "Pt8": 2.677, "Pt9": 2.737, "Pt11": 2.782, "Pt13": 2.806, "Pt1": 2.831, "Pt15": 2.865, "Pt29": 2.881, "Pt26": 2.913, "Pt25": 2.966}, "bader_charge": -0.58, "Pt 4f shift, eV": {"r²SCAN": 0.1, "LAK": 0.18, "PBEsol": 0.02}, "parts_of_PBEsol's_shift_eV": {"initial_state": -0.33, "final_state": 0.35}}, {"atom": "Pt9", "place": "in the electrode's outer plane at interface 2", "bonds_angstrom": {"Pt5": 2.7, "Pt13": 2.734, "Pt12": 2.737, "Pt6": 2.77, "Pt10": 2.774, "Pt8": 2.798, "Pt26": 2.802, "Pt23": 2.823, "Al194": 2.832, "Pt22": 2.838, "Al172": 2.958}, "bader_charge": -0.23, "Pt 4f shift, eV": {"r²SCAN": -0.03, "LAK": 0.01, "PBEsol": -0.07}, "parts_of_PBEsol's_shift_eV": {"initial_state": -0.28, "final_state": 0.21}}, {"atom": "Pt33", "place": "4.5 Å into the electrode from the electrode's outer plane at interface 2", "bonds_angstrom": {"Pt20": 2.71, "Pt47": 2.735, "Pt36": 2.742, "Pt45": 2.752, "Pt44": 2.773, "Pt19": 2.777, "Pt48": 2.796, "Pt32": 2.803, "Pt16": 2.803, "Pt34": 2.807, "Pt51": 2.825, "Pt37": 2.831}, "bader_charge": 0.02, "Pt 4f shift, eV": {"r²SCAN": 0.02, "LAK": 0.01, "PBEsol": 0.02}, "parts_of_PBEsol's_shift_eV": {"initial_state": 0.02, "final_state": 0.0}}], "agreement_of_the_functionals_on_those_shifts": {"margin": 0.1, "all methods": {"on_each_atom's_sign": {"agree": 1, "disagree": 0, "too_close_to_tell": 4}, "on_each_pair's_order": {"agree": 5, "disagree": 0, "too_close_to_tell": 5}}, "LAK against r²SCAN": {"on_each_atom's_sign": {"agree": 2, "disagree": 0, "too_close_to_tell": 3}, "on_each_pair's_order": {"agree": 7, "disagree": 0, "too_close_to_tell": 3}, "mean_difference": 0.036, "mean_absolute_difference_as_percent_of_the_mean_size": 27.0, "mean_absolute_difference_in_changes_between_atoms_as_percent_of_their_mean_size": 14.5}, "PBEsol against r²SCAN": {"on_each_atom's_sign": {"agree": 1, "disagree": 0, "too_close_to_tell": 4}, "on_each_pair's_order": {"agree": 5, "disagree": 0, "too_close_to_tell": 5}, "mean_difference": -0.042, "mean_absolute_difference_as_percent_of_the_mean_size": 28.4, "mean_absolute_difference_in_changes_between_atoms_as_percent_of_their_mean_size": 16.0}}, "PBEsol's initial-state shifts of all the Pt atoms, with no hole": [{"layer": "electrode", "bonded_to": "nine Pt and two Al", "atoms": 1, "mean_eV": -0.28}, {"layer": "electrode", "bonded_to": "nine Pt and one Al", "atoms": 8, "mean_eV": -0.34, "range_eV": [-0.43, -0.28]}, {"layer": "electrode", "bonded_to": "nine Pt and one O", "atoms": 10, "mean_eV": -0.02, "range_eV": [-0.11, 0.18]}, {"layer": "electrode", "bonded_to": "nine Pt", "atoms": 11, "mean_eV": -0.39, "range_eV": [-0.57, -0.29]}, {"layer": "electrode", "bonded_to": "twelve Pt", "atoms": 45, "mean_eV": -0.04, "range_eV": [-0.16, 0.08]}], "median minutes for one hole on 32 CPUs, with each functional starting from the last one's orbitals": {"PBEsol": 14.5, "r²SCAN": 27.9, "LAK": 8.7}, "run_times": ["single points of the ground state in VASP, in PBEsol, then r²SCAN, then LAK (220 atoms): 2,594 s on 32 vCPUs (Intel Xeon).", "single points with a core hole in VASP, in PBEsol, then r²SCAN, then LAK, 5 runs (220 atoms): 2,248 to 3,786 s each on 32 vCPUs (AMD EPYC)."]}